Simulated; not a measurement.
{"formula": "NaI", "space_group": "Fm-3m", "property": "relaxed structure and ground state", "method": {"name": "r²SCANh", "program": "dft", "in_general": "The crystal is relaxed with density functional theory in a plane-wave PAW code, using r²SCANh, a hybrid of r²SCAN with a tenth of exact exchange, with spin. DFT starts from a learned potential's guess (PET-MAD or PET-OMat) where that lies near the starting structure, and from the starting structure too where the guess goes far. A few collinear magnetic orders are tried wherever a moment survives, and the relaxation keeps the starting symmetry unless such an order lowers it. All this is at 0 K, for perfectly ordered crystals, without zero-point energy, spin–orbit coupling, a Hubbard U or long-range dispersion forces. Here r²SCAN relaxes each crystal first and searches its magnetic orders. r²SCANh then relaxes it again on a coarser k-mesh, and its energy is corrected to the usual mesh by the change that r²SCAN shows between the two. That leaves an error of about 2 meV per atom in an insulator, and up to 20 in a metal. Where both functionals give a crystal no moments and a gap of over 0.15 eV, and r²SCAN shows that the coarser mesh displaces its structure, that is corrected in the same way.", "caveats": ["Spin–orbit coupling, which is left out, may narrow this gap. In our tests on 207 iodides, pooled over methods from PBE and r²SCAN to hybrids and G₀W₀, it took 0.2 eV off the gap in the median, and up to 0.5."]}, "values": {"volume_Å3_per_atom": 33.71, "density_g_per_cm3": 3.69, "formation_energy_eV_per_atom": -1.514, "band_gap_eV": 4.99, "least_direct_gap_eV": 4.99, "magnetic_order": "none"}, "structure": {"cell": {"a": 6.461}, "sites": [["Na", "4a", 0, 0, 0], ["I", "4b", 0.5, 0.5, 0.5]], "relaxed_in": "r²SCANh", "starting_structure": "a measured one from the Crystallography Open Database", "before_relaxation": {"space_group": "Fm-3m", "cell": {"a": 6.473}, "sites": [["Na", "4a", 0, 0, 0], ["I", "4b", 0.5, 0.5, 0.5]]}}, "measured": ["Measured at an unlisted temperature: a = 6.473 Å (Wyckoff, Crystal Structures, volume 1, 1963; COD 9008681). The relaxed volume is 0.6% smaller."], "notes_on_the_results": {"notes": ["Relaxed NaI: space group Fm-3m, 2 atoms in the primitive cell, 33.71 Å³ per atom, 3.69 g/cm³", "Neighbours: Na has 6 I at 3.23 Å [NaI₆ octahedron]. I has 6 Na at 3.23 Å.", "Formation energy: −1.514 eV per atom, from bcc Na (space group Im-3m) and solid I₂ (space group Cmce).", "Magnetism: no moments.", "r²SCAN had relaxed the crystal to 33.71 Å³ per atom.", "Band gap (r²SCANh): 4.99 eV, direct, at Γ. Spin–orbit coupling, which is left out, may narrow this gap. In our tests on 207 iodides, pooled over methods from PBE and r²SCAN to hybrids and G₀W₀, it took 0.2 eV off the gap in the median, and up to 0.5. On this structure r²SCAN's gap is 4.45 eV, and direct."]}, "run_times": {"this_calculation": ["r²SCAN single point, 3 runs (2 atoms): from 1 s (8×8×8 k-mesh) to 3 s (5×5×5 k-mesh, spin-polarised) on 4 vCPUs, summing to 5 s.", "r²SCAN relaxation (2 atoms, 5×5×5 k-mesh, 4 steps): 2 s on 4 vCPUs (Intel Xeon 6975P-C).", "r²SCANh relaxation (2 atoms, 4×4×4 k-mesh, 2 steps): 4 s on 16 vCPUs (Intel Xeon).", "r²SCAN single point with band energies, 2 runs (2 atoms, 5×5×5 k-mesh): 1 s (bands at 47 k-points) and 5 s (bands at 2 k-points) on 4 vCPUs (Intel Xeon).", "r²SCANh single point (2 atoms, 4×4×4 k-mesh): 4 s on 16 vCPUs (Intel Xeon).", "Together these used 3.0 vCPU-minutes."]}}